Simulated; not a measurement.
{"formula": "KMgFe2Cl8", "space_group": "C2/m", "property": "magnetic ground state among collinear orders", "method": {"name": "r²SCAN+U+rVV10 (U = 2.5 eV on Fe)", "program": "dft", "known_error": "On oxides and halides with a U in our tests, it told rightly whether a magnet has a net moment or is an antiferromagnet in 158 of 184, missed measured ordered moments by 0.3 μB on average, and gave an order to 10 of 11 that really have none. Its competing phases and elements may have used any of our builds. Put on one zero, their energies agreed within 0.13 meV per atom in nine of ten, but about one magnetic run in fifty ended in another state."}, "notes": ["The moments are spins alone, and a site's is that within a sphere whose radius is about 0.4 of its atom's shortest bond.", "A label such as Cl1 counts that element's sites, in the structure's order."], "caution": "Some of these results are doubtful; see the notes after them.", "values": {"magnetic_order": "ferromagnetic", "kind_of_order_is_decided_in_this_method": false, "net_moment_μB_per_formula_unit": 9.0, "magnetisation_T": 0.33, "site_moments_μB": {"Fe": 3.72, "Cl1": 0.08, "Cl2": 0.11, "Cl3": 0.08}, "spin_polarisation_at_fermi_level_percent": -100, "whole_band_gap_of_the_insulating_spin_eV": 5.33, "list_of_orders": [{"order": "parallel spins", "energy_meV_per_magnetic_atom": 0}, {"order": "spins opposed in none of the Fe–Fe pairs at 4.71 Å, none at 5.29 Å and all at 5.68 Å", "energy_meV_per_magnetic_atom": 0.6}, {"order": "spins opposed in none of the Fe–Fe pairs at 4.71 Å, all at 5.29 Å and none at 5.68 Å", "energy_meV_per_magnetic_atom": 0.8}, {"order": "spins opposed in none of the Fe–Fe pairs at 4.71 Å, all at 5.29 Å and all at 5.68 Å", "energy_meV_per_magnetic_atom": 1.4}, {"order": "spins opposed in all of the Fe–Fe pairs at 4.71 Å, none at 5.29 Å and all at 5.68 Å", "energy_meV_per_magnetic_atom": 6.5}]}, "structure": {"cell": {"a": 9.974, "b": 7.11, "c": 8.897, "beta": 96.87}, "sites": [["K", "2a", 0, 0, 0], ["Mg", "2c", 0, 0, 0.5], ["Fe", "4i", 0.3853, 0, 0.7164], ["Cl", "4i", 0.2469, 0, 0.496], ["Cl", "4i", 0.3125, 0, 0.9416], ["Cl", "8j", 0.0241, 0.243, 0.7071]], "relaxed_in": "r²SCAN+U+rVV10 (U = 2.5 eV on Fe)", "starting_structure": "a calculated one from the Alexandria database"}, "ground_state": {"method": "r²SCAN+U+rVV10", "program": "dft", "energy_above_hull_meV_per_atom": 88}, "notes_on_the_results": {"notes": ["By their coarse meshes of k-points, the list's energies can be several meV off.", "The polarisation is averaged over about 0.1 eV, and is negative since it favours the minority spin.", "The magnetic order is undecided, since the lowest states are too close to rank with confidence. One of them has opposed spins and no net moment, and the values are for another.", "This is the lowest state found from 18 collinear starts. The list's distances and energies, per Fe, are from rougher runs with fewer k-points, on the structure relaxed from parallel spins. With the full k-points, and relaxed only where that promised a gain, the best other state lies 0.6 meV per Fe higher. The list leaves out further states, from +1.7 up.", "The electrons with a U may settle in several states, and this is the lowest that a search found in this cell.", "The ground state's Fermi level lies about 0.1 eV above a gap of about 1.2 eV, with 1 electron between them for every 12 atoms, and less than 0.1 eV below a gap of about 1.6 eV, with 1 hole between them for every 12 atoms. It is a half-metal, with its gap in the majority spin.", "The crystal comes out as a metal with its U, which suits insulators: a U favours moments, and an order of charges or orbitals that would open a gap can be missed."]}}